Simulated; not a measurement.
{"formula": "Sr3Ir2In3", "space_group": "Cmcm", "property": "relaxed structure and formation energy", "method": {"name": "r²SCAN", "program": "dft", "known_error": "On alloys and other crystals with few anions or none in our tests, it missed measured formation enthalpies by 0.05 eV per atom and volumes by 1.5% on average. Its competing phases and elements may have used any of our builds. Put on one zero, their energies agreed within 0.13 meV per atom in nine of ten, but about one magnetic run in fifty ended in another state."}, "notes": ["A learned potential took the relaxation's first steps, and DFT finished it. No distortion of lower symmetry was looked for, except any that an order of spins or orbitals brings, so the crystal may be unstable against one.", "The values with spin–orbit coupling rest on a further run, with no atom moved. All the others leave it out.", "The hull is built from a list of measured and predicted phases of these elements, in the same method. Most of those were relaxed by a learned potential and then loosely by DFT, which in a few left the potential's cell as it was.", "In our tests the cohesive energies of 22 transition metals missed by 0.4 eV per atom on average, and a compound carries its elements' errors in proportion.", "The states at the Fermi level are averaged over about 0.1 eV.", "A label such as Sr1 counts that element's sites, in the structure's order.", "The formation energy is relative to fcc Sr (ferromagnetic in r²SCAN, unlike the real metal; the moments lower that metal by about 8 meV per Sr atom), fcc Ir and tetragonal In.", "Our list of phases has no other structure of this formula, so none was compared."], "values": {"formation_energy_eV_per_atom": -0.47, "energy_above_hull_meV_per_atom": 46, "cohesive_energy_eV_per_atom": 3.82, "band_gap_eV": 0.0, "states_at_fermi_level_per_eV_per_atom": 0.68, "unenhanced_sommerfeld_coefficient_mJ_per_K2_per_mol_of_atoms": 1.61, "density_g_per_cm3": 7.55, "volume_Å3_per_atom": 27.28, "magnetic_order": "none", "formation_energy_with_spin_orbit_eV_per_atom": -0.46, "band_gap_with_spin_orbit_eV": 0.0, "states_at_fermi_level_with_spin_orbit_per_eV_per_atom": 0.68, "dimensions_of_bonding": 3, "is_polar": false, "nearest_neighbours_Å": {"Ir–In": 2.69, "Sr–In": 3.24, "Sr–Ir": 3.33}, "neighbours": {"Sr1": "5 In (2 at 3.24, 1 at 3.49 and 2 at 3.58 Å), 4 Ir at 3.36 Å and 6 Sr (4 at 4.07 and 2 at 4.18 Å)", "Sr2": "3 Ir (2 at 3.33 and 1 at 3.37 Å), 7 In at 3.45 to 3.60 Å and 4 Sr (1 at 3.83, 2 at 4.07 and 1 at 4.18 Å) [1 more Ir at 4.11 Å]", "Ir": "4 In (1 at 2.69, 2 at 2.70 and 1 at 2.80 Å) and 5 Sr (2 at 3.33, 2 at 3.36 and 1 at 3.37 Å)", "In1": "2 Ir at 2.69 Å (118° apart) and 7 Sr (2 at 3.24, 4 at 3.46 and 1 at 3.49 Å)", "In2": "3 Ir (2 at 2.70 and 1 at 2.80 Å), 2 In at 3.33 Å and 6 Sr at 3.45 to 3.60 Å"}, "lowest_mixture_of_other_formulas": [{"formula": "SrIn2", "space_group": "P6_3/mmc", "share_of_atoms": 0.375, "formation_energy_eV_per_atom": -0.621, "structure_is_from": "the Materials Project"}, {"formula": "SrIr2", "space_group": "P4_132", "share_of_atoms": 0.375, "formation_energy_eV_per_atom": -0.379, "structure_is_from": "our own calculations"}, {"formula": "SrIn", "space_group": "Fdd2", "share_of_atoms": 0.25, "formation_energy_eV_per_atom": -0.564, "structure_is_from": "the Materials Project"}], "energy_above_that_mixture_meV_per_atom": 46}, "structure": {"cell": {"a": 4.49, "b": 11.657, "c": 16.677}, "sites": [["Sr", "4c", 0, 0.1445, 0.25], ["Sr", "8f", 0, 0.4378, 0.1063], ["Ir", "8f", 0, 0.2736, 0.6115], ["In", "4c", 0, 0.8455, 0.25], ["In", "8f", 0, 0.1577, 0.0358]], "relaxed_in": "r²SCAN", "before_relaxation": {"source": "a calculated one from the Alexandria database", "space_group": "Cmcm", "cell": {"a": 4.506, "b": 11.667, "c": 16.832}, "sites": [["Sr", "4c", 0, 0.1441, 0.25], ["Sr", "8f", 0, 0.4369, 0.1067], ["Ir", "8f", 0, 0.2734, 0.6119], ["In", "4c", 0, 0.847, 0.25], ["In", "8f", 0, 0.155, 0.0354]]}}, "notes_on_the_results": {"notes": ["No lower state came from starting with parallel or opposed spins."]}, "run_times": {"relaxation_and_ground_state": ["The learned potential PET-MAD, first guess at the structure, which DFT may not use (16 atoms): 10 s on 4 vCPUs (AMD EPYC).", "r²SCAN single point, 2 runs (16 atoms): 24 s (96 k-points, light settings) and 32 s (24 k-points, spin-polarised) on 4 vCPUs (Intel Xeon).", "r²SCAN single point, 8 runs: from 16 s (16 atoms, 216 k-points) to 60 s (16 atoms, 96 k-points, spin-polarised, light settings) on 16 vCPUs, summing to 3.2 min.", "r²SCAN relaxation (16 atoms, 120 k-points, 5 steps): 14 s on 16 vCPUs (AMD EPYC).", "r²SCAN single point with band energies (16 atoms, 120 k-points, bands at 112 k-points): 23 s on 16 vCPUs (AMD EPYC).", "r²SCAN single point with density of states (16 atoms, 54 k-points, 432-point k-mesh for the density of states): 15 s on 16 vCPUs (AMD EPYC).", "r²SCAN+SOC single point with density of states (16 atoms, 54 k-points, 432-point k-mesh for the density of states): 85 s on 16 vCPUs (AMD EPYC).", "Together these used 92 vCPU-minutes."]}}